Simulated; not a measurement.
{"formula": "La4Pd3Ga", "space_group": "Pmm2", "property": "orbital make-up of the electronic states", "method": {"name": "r²SCAN, with Löwdin's projections of the states", "program": "our DFT code", "known_error": "In our tests on 61 crystals, our DFT code and VASP agreed within 0.05 eV on a centre and 1 point on a share nine times in ten, but another choice of orbitals often changes a share by 10 to 60% of itself, and typically moves a centre by 0.1 eV, or by 0.3 for an early metal's d and 0.7 for a metal's p."}, "notes": ["Our DFT code projects the states on free atoms' orbitals, made orthogonal by Löwdin's method, and our own script averages over energy, so counts and shares are approximate.", "A shell's centre is the mean energy of the middle 80% of its filled states, over all its element's atoms, and its marks are the means around their 10% and 90% points. Its count includes its share of the bonds, so a formally empty shell has one too.", "Energies are from the Fermi level, and states are counted down to −12 eV, or −17 for La 5d, Ga 4s and Ga 4p. A shell may have gaps between its marks, so its centre is a mean and needn't be a level. Weight in a distant band can pull a mark far out, and the centre too.", "Densities of states are of both spins, and are converged to about 5%, except beside narrow peaks and in dips. Those at the Fermi level are averaged over about 0.1 eV, so beside a steep edge they take in its tail.", "The rest of the states lies in shells that aren't named, such as most elements' outer s, or in no orbital, as between the atoms. Most metals' empty p shells aren't projected on, so their neighbours' counts and shares take in part of that weight.", "The d shell of La is wide enough to take in part of the neighbours' states, so its weight in the filled states and at the Fermi level can be too high.", "The f shell of La is empty in the free atom, so its count is mixed in from other states, and its weight in the filled states and at the Fermi level depends much on the projection."], "structure": {"cell": {"a": 4.011, "b": 4.617, "c": 11.354}, "sites": [["La", "1a", 0, 0, 0], ["La", "1b", 0, 0.5, 0.2822], ["La", "1c", 0.5, 0, 0.5081], ["La", "1d", 0.5, 0.5, 0.7692], ["Pd", "1a", 0, 0, 0.7223], ["Pd", "1b", 0, 0.5, 0.553], ["Pd", "1c", 0.5, 0, 0.2163], ["Ga", "1d", 0.5, 0.5, 0.0647]], "relaxed_in": "r²SCAN", "starting_structure": "a calculated one from the Alexandria database"}, "values": {"filled_shells": {"La 5d": {"electrons_per_atom": 2.1, "centre_eV": -1.98, "lower_mark_eV": -4.3, "upper_mark_eV": -0.3}, "La 4f": {"electrons_per_atom": 0.2, "centre_eV": -1.91, "lower_mark_eV": -3.9, "upper_mark_eV": -0.2}, "Pd 4d": {"electrons_per_atom": 9.2, "centre_eV": -3.35, "lower_mark_eV": -4.0, "upper_mark_eV": -2.6}, "Ga 4s": {"electrons_per_atom": 1.2, "centre_eV": -6.04, "lower_mark_eV": -6.7, "upper_mark_eV": -2.9}, "Ga 4p": {"electrons_per_atom": 2.1, "centre_eV": -1.51, "lower_mark_eV": -3.4, "upper_mark_eV": -0.3}}, "states_at_the_fermi_level_per_eV_per_atom": 0.73, "mean_states_per_eV_per_atom_in_ranges_from_the_fermi_level": {"−1.5 to 0 eV": 0.58, "−0.3 to 0 eV": 0.61, "0 to 0.3 eV": 0.86, "0 to 1.5 eV": 1.15}, "shares_at_the_fermi_level_percent": {"La 5d": 62, "Ga 4p": 10, "La 4f": 6, "Pd 4d": 5, "the rest": 16}, "states_at_the_fermi_level_per_eV_per_atom_of_its_element": {"La 5d": 0.9, "La 4f": 0.094, "Pd 4d": 0.097, "Ga 4s": 0.016, "Ga 4p": 0.58}}, "ground_state": {"method": "r²SCAN", "program": "our DFT code", "energy_above_hull_meV_per_atom": 26, "magnetic_order": "none"}, "notes_on_the_results": {"notes": ["Within 1.5 eV of the Fermi level the density of states, per eV and atom and averaged over about 0.1 eV, is highest (1.57) at +1.35 eV. Within 1.5 eV of the Fermi level it is lowest (0.20) at the lower end of that range."]}, "run_times": {"this_property": ["Our DFT code, r²SCAN single point with density of states (8 atoms, 216 k-points, 1,344-point k-mesh for the density of states): 70 s on 16 vCPUs (AMD EPYC)."]}}